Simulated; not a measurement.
{"formula": "Rb3AuGe4", "space_group": "Pmmn", "property": "point defect", "of": {"defect": "interstitial H"}, "method": {"name": "r²SCAN supercell at one k-point, searched from several starting structures in PBEsol, corrected for its size, and set against HSE06's band edges", "program": "VASP 6.6.1, with our DFT code for the band edges and the permittivity, and pydefect 0.10.1 for the correction", "known_error": "Hydrogen's levels were 0.07 eV from measured ones on average in eight semiconductors; formation energies were 0.5 eV off for Schottky and Frenkel pairs, nearly all in halides, and a like calculation of neutral oxygen vacancies was 0.8 eV off."}, "notes": ["Charges from +1 to −1 were calculated, in a supercell of 64 atoms whose images lie 13.9 Å apart. There, at one mean-value k-point, away from Γ, VASP relaxed 13 defect structures with PBEsol, and then, with r²SCAN, the best at each charge that the defect held. A relaxation stops, often at its first step in the second functional, once it is predicted to gain under 4 meV more in the first or 8 meV in the second, and that gain is counted. One that runs out of steps may have up to 50 meV left. The size correction (after Kumagai and Oba) uses a static permittivity of 9.1 to 16.0 by axis.", "H₂ is taken as no richer than at 1000 K and 1 bar, and all else is at 0 K.", "Only its likeliest places were calculated, so a lower one may have been missed. Only the nearest neighbours are listed, so longer bonds may be left out.", "The remaining notes are on the crystal's structure and ground state.", "In an intermetallic compound, boride, carbide or silicide of a transition metal, the gap in r²SCAN can be too wide as well as too narrow."], "caution": "Some of these results are doubtful; see the notes after them.", "structure": {"origin_choice": 2, "cell": {"a": 6.943, "b": 12.505, "c": 6.136}, "sites": [["Rb", "2a", 0.25, 0.25, 0.0705], ["Rb", "4e", 0.25, 0.0149, 0.6661], ["Au", "2b", 0.25, 0.75, 0.8096], ["Ge", "4e", 0.25, 0.6404, 0.1724], ["Ge", "4f", 0.5543, 0.25, 0.5576]], "relaxed_in": "r²SCAN", "starting_structure": "a measured one from the Crystallography Open Database"}, "values": {"host_band_gap_eV": 1.32, "stable_charges": [1, -1], "further_charges_may_be_stable": true, "transition_levels": [{"charges": "+1/-1", "above_valence_band_eV": 0.82, "below_conduction_band_eV": 0.49}], "formation_energy_with_fermi_level_at_valence_band_top_eV": {"+1": 0.67, "-1": 2.31}, "formation_energy_with_fermi_level_in_mid_gap_eV": 1.33, "growth_for_these_energies": {"favours_the_defect": "most", "chemical_potentials_from_elements_at_0_K_eV": {"H": -0.71}, "in_equilibrium_with": ["H₂ gas at 1000 K and 1 bar"]}}, "ground_state": {"method": "r²SCAN", "program": "our DFT code", "energy_above_hull_meV_per_atom": 0, "magnetic_order": "none"}, "notes_on_the_results": {"notes": ["Aligned by the mean electrostatic potential, HSE06's valence-band top lies 0.17 eV below r²SCAN's, and its conduction-band bottom 0.08 eV above r²SCAN's, whose gap is 1.07 eV with the supercell's settings. These values leave out spin–orbit coupling, which narrows the ground state's gap by 0.09 eV. Unless it is said below, a deep level stays put while those edges move, so its depth changes by that edge's shift.", "The level (+1/−1) takes more than one electron at once, but there the charge 0 lies 0.05 eV higher with its electron self-trapped (and its self-interaction taken out), so near that a negative U isn't shown.", "At a charge of +1, it has 2 Ge at 1.76 Å. At a charge of −1, it has 1 Ge at 1.83 Å.", "The following capture's numbers are only for information, and aren't settled, since one of its two states is never stable. At a charge of 0 the defect can capture a hole from the valence-band top, which frees 0.87 eV. The atoms then move, by 4.6 amu^½ Å in mass-weighted distance, and give 0.57 eV to phonons, so the emission peaks at 0.30 eV. Of that relaxation, 0.06 eV is the correction for the cell's size, mostly for the ions' polarisation beyond it. The motion and its forces are only those within the cell. By the forces that set off that motion, the phonons' mean energy is 23 meV, and so the Huang–Rhys factor is 25. That makes the band 0.27 eV wide at half its height in the cold, and 0.42 eV at 300 K. The two states' parabolas cross 0.04 eV up, which is the classical barrier to capture without light. Any error in HSE06's gap passes into these energies. This capture is at the level (+1/0), 0.87 eV above the valence-band top and 0.45 eV below the conduction-band bottom. That isn't among the levels above, since the state at a charge of 0 misses being stable by 0.05 eV where it comes nearest. In that state the electron traps itself. 36% of its orbital is on one Ge, with 13% on another Ge and 7% on one Au nearby. The first Ge's bond to H, of 1.75 Å, lengthens by 0.85 Å, its 2 bonds to Ge, of 2.53 to 2.71 Å, lengthen by 0.02 Å, and its bond to Au, of 2.60 Å, shortens by 0.04 Å. The Ge moves 0.36 Å relative to those neighbours. A bond breaks between one Ge and one H, which part from 1.75 to 2.60 Å.", "With the Fermi level at the valence-band top, the formation energy is 1.54 eV at a charge of 0. By these runs that charge is never stable."]}, "run_times": {"this_property": ["Our DFT code, r²SCAN single point (16 atoms, 18 k-points): 15 s on 4 vCPUs (AMD EPYC).", "Our DFT code, HSE06 single point with band energies (16 atoms, 32 k-points, bands at 5 k-points): 3.3 min on 32 vCPUs (AMD EPYC).", "Our DFT code, r²SCAN single point with band energies (16 atoms, 75 k-points, bands at 4 k-points): 29 s on 4 vCPUs (AMD EPYC).", "Our DFT code, r²SCAN DFPT Γ-point phonons, permittivity and Born charges with their ground state (16 atoms, 48 k-points, 168-point k-mesh for the density and further k-points of its own for the field's response): 4.0 min on 16 vCPUs (AMD EPYC).", "pydefect, finite-size charge corrections, 32 runs: 2 to 4 s each on 4 vCPUs (AMD EPYC), summing to 82 s.", "Its runs, timed or not, include those on the perfect crystal, and any on an element, but not those behind its hull of competing phases."]}}